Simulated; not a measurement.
{"formula": "ZrNi", "space_group": "Cmcm", "property": "plasma frequency and Fermi velocity", "method": {"name": "r²SCAN", "program": "The DFT code and BoltzTraP2 26.3.1", "known_error": "In our tests on 28 metals, its plasma frequencies missed the measured ones by 13% in the median and were mostly too high, most of all in the magnets Fe and FeSn, at 1.7 and 2.6 times the measured."}, "notes": ["BoltzTraP2 interpolated the bands from 1283 irreducible k-points. The sums over the Fermi surface are at 300 K, without spin–orbit coupling. The plasma frequency is Drude's, unscreened. All electrons are taken to have one mean free path λ, which isn't calculated. Correlations that make electrons heavier are left out."], "structure": {"cell": {"a": 3.266, "b": 10.022, "c": 4.044}, "sites": [["Zr", "4c", 0, 0.1381, 0.25], ["Ni", "4c", 0, 0.4169, 0.25]], "relaxed_in": "r²SCAN", "starting_structure": "a measured one from the Crystallography Open Database"}, "values": {"plasma_frequency_eV": 3.69, "rms_fermi_velocity_1e5_m_per_s": 4.25, "resistivity_times_mean_free_path_1e-16_ohm_m2": 16.0, "lowest_plasma_frequency_eV": 3.3, "highest_plasma_frequency_eV": 4.18, "resistivity_times_mean_free_path_along_best_axis_1e-16_ohm_m2": 12.5, "resistivity_times_mean_free_path_along_worst_axis_1e-16_ohm_m2": 20.0}, "ground_state": {"method": "r²SCAN", "program": "dft", "energy_above_hull_meV_per_atom": 0, "magnetic_order": "none"}, "notes_on_the_results": {"notes": ["The plasma frequency is 4.18 eV along a, 3.53 along b and 3.30 along c, with a root mean square of 3.69.", "The resistivity times λ is 12.5 × 10⁻¹⁶ Ω m² along a, 17.5 along b and 20.0 along c, with a harmonic mean of 16.0."]}, "run_times": {"this_property": ["r²SCAN single point with band energies, 4 runs (4 atoms, 648 k-points): from 8 s (bands at 320 k-points) to 26 s (bands at 509 k-points) on 4 vCPUs, summing to 62 s.", "r²SCAN single point with band energies (4 atoms, 648 k-points, bands at 1,283 k-points): 6 s on 16 vCPUs (AMD EPYC).", "BoltzTraP2, band interpolation and Boltzmann transport, 3 runs (4 atoms, 4 bands): from 3 s (192 irreducible k-points) to 6 s (1,283 irreducible k-points) on 4 vCPUs (AMD EPYC), summing to 12 s.", "Together these used 6.5 vCPU-minutes."]}}